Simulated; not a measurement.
{"formula": "BeTe", "space_group": "F-43m", "property": "core-level shift in X-ray photoemission", "of": {"line": "Be 1s", "reference": "beryllium, in space group 194"}, "method": {"name": "r²SCAN without spin–orbit coupling, with a core electron taken out of one atom in a supercell of 32 atoms, and the valence electrons relaxed (ΔSCF). Our own script subtracts the reference crystal's result", "program": "VASP 6.6.1, with our DFT code and pydefect 0.10.1 for a charged supercell's images", "known_error": "In our tests on 31 lines of mostly covalent crystals with a gap and no oxygen or halogen, it missed the measured shifts by 0.3 eV on average, usually too high, and by about 0.9 in diamond, AlN and ZnS, while in ionic oxides most shifts were about 1 eV too high."}, "notes": ["The hole leaves the supercell charged. The screening part includes a correction of +0.34 eV for its periodic images, with the electrons' permittivity of 6.9 that our DFT code gives in r²SCAN.", "Counted from the valence band's top, as the known error's measurements of such crystals are too, a shift tells as much of that top as of the atom's charge. Counted from the Fermi level, as most spectra are, the line would lie higher by up to that top's real distance from the conduction band. The top is r²SCAN's, whose error differs between kinds of state, so a small shift between two crystals with unlike tops may be the functional's.", "If the valence band's top is mainly of the p states of Te, spin–orbit coupling would raise it, and the shift with it, by tenths of an eV.", "A positive shift is a higher binding energy than the reference's. The initial-state part is from the level's depth in the ground state, and the screening part is positive where the hole is screened less well than in the reference. Satellites, vibrations and surfaces are left out.", "The level's depth is from the crystal's own cell, and the screening part from two runs of the supercell with the same settings, with the hole and without. There the hole's atom is a species of its own, and the others may have softer PAW files.", "The reference was calculated at its measured structure.", "The remaining notes are on the crystal's structure and ground state.", "The gap in r²SCAN is typically 20 to 30% too narrow, by our tests.", "With spin–orbit coupling a gap in r²SCAN is usually too narrow, so it needn't be nearer the real one than the gap without."], "values": {"binding_energy_from_the_valence_band_top_eV": 112.29, "binding_energy_shift_eV": 0.49, "initial_state_part_eV": 0.37, "screening_part_eV": 0.12, "counted_from": "the valence band's top", "reference_counted_from": "the Fermi level"}, "structure": {"cell": {"a": 5.658}, "sites": [["Be", "4a", 0, 0, 0], ["Te", "4c", 0.25, 0.25, 0.25]], "relaxed_in": "r²SCAN", "starting_structure": "a calculated one from the Materials Project"}, "ground_state": {"method": "r²SCAN", "program": "our DFT code", "energy_above_hull_meV_per_atom": 0, "magnetic_order": "none"}, "run_times": {"this_property": ["Our DFT code, r²SCAN DFPT permittivity and Born charges with their ground state (2 atoms, 7×7×7 k-mesh, 7×7×7 k-mesh for the density and further k-points of its own for the field's response): 13 s on 4 vCPUs (Intel Xeon).", "pydefect, image-charge correction: 2 s on 4 vCPUs (Intel Xeon).", "Its runs, timed or not, include those on its reference."]}}